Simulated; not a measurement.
{"material": "amorphous Ge₂₁Sn₁₂Se₆₇", "family": "selector and phase-change alloys", "design": {"base": "Se", "second": "Ge", "second_percent": 21, "third": "Sn", "third_percent": 12, "fourth": null, "fourth_percent": 0}, "nominal_atomic_percent": {"Ge": 21.0, "Se": 67.0, "Sn": 12.0}, "method": "One cell of this glass, which learned potentials quenched from the melt and DFT then relaxed. One cell's values scatter about the glass's. The melts were cooled under a load, which was chosen to bring six trial glasses near their measured densities. So fast a quench leaves more disorder than a real glass has, and the composition may really crystallise or unmix. VASP then calculated the cells in r²SCAN+rVV10 at one k-point, without spin. A cell counts as relaxed if no force is over 0.15 eV/Å. A learned potential proposes how the ions follow a strain or a field, and directions in which it slides are pinned. That can leave one cell's modulus a fifth too high. The moduli are Voigt's averages, an upper bound. Neighbours are counted within 0.4 Å of the sum of their covalent radii but not across four-membered rings, and their means are over the atoms. The mean bond length averages each kind of bond's median. The formation energy is from the elements' crystals and molecules, whose runs had their own cutoff and k-meshes, with no correction. The electrons' responses are plain r²SCAN's. The spectrum is of independent electrons on a finer mesh, with the empty bands raised by HSE06's shift. Tauc's line is fitted where α is 100,000 to 400,000 per cm. The index is at 1550 nm, from that spectrum alone. The index leaves out the defects' absorption, below the Tauc gap or under 0.25 eV in r²SCAN. A nearly gapless cell's index can be a fifth from the others'.", "check_against_measurements": {"summary": "Against measurements on chalcogenide films and glasses, this method's mean error, and its root-mean-square error in a change, were: density 3% low and 4% (32 cases, and 1 with no value); Young's modulus 14% low and 20% (32 cases); index 7% high and 11% (18 cases); dielectric constant κ 4% high and 24% (8 cases, and 2 with no value); Tauc gap 22% low and 29% (27 cases). Over amorphous materials of all sorts, they were 1% high and 2% for 50 bond lengths, and 1% high and 13% for 53 coordination numbers. Between like materials the Tauc gap did no better than predicting no change. There were too few cases to judge dielectric constant κ. No formation energy or thermal conductivity was compared.", "properties": {"density": {"bar": "met", "least_change_taken_as_resolved": "10%"}, "Young's modulus": {"bar": "missed, with an error in a change of 20%, against a bar of 13% and 44% for predicting no change", "least_change_taken_as_resolved": "22%"}, "refractive index": {"bar": "missed, with an error in a change of 11%, against a bar of 3.5% and 22% for predicting no change", "least_change_taken_as_resolved": "13%"}, "mean bond length": {"bar": "missed, with an error in a change of 2.7% among films, against a bar of 2% and 22% for predicting no change", "least_change_taken_as_resolved": "4%"}, "mean coordination number": {"bar": "missed, with an error in a change of 13% (15% among films), against a bar of 10% and 69% for predicting no change", "least_change_taken_as_resolved": "17%"}}, "failed": {"Tauc gap, between like materials": "an error in a change of 29%, against a bar of 9% and 24% for predicting no change"}}, "atoms_in_the_cell": {"Ge": 21, "Se": 67, "Sn": 12}, "density_g_per_cm3": 4.51, "youngs_modulus_gpa": 19.756, "mean_coordination": 2.6, "mean_bond_length_angstrom": 2.449, "formation_energy_ev_per_atom": -0.231, "bulk_modulus_gpa": 13.667, "shear_modulus_gpa": 7.845, "failures": [], "structure_from_the_learned_potential": {"cubic_cell_side_angstrom": 14.369, "positions_angstrom": {"Ge": [[1.952, 6.959, 11.906], [11.501, 4.252, 6.646], [6.719, 2.864, 10.708], [13.5, 0.592, 12.244], [13.292, 6.954, 7.893], [5.089, 9.573, 3.392], [4.513, 5.187, 13.375], [12.794, 10.314, 2.086], [5.351, 12.058, 12.345], [10.516, 2.044, 14.265], [11.801, 13.624, 9.182], [2.481, 13.906, 13.43], [7.808, 5.221, 5.938], [4.131, 1.919, 8.415], [2.963, 0.914, 5.731], [8.257, 0.484, 1.326], [1.376, 5.73, 0.744], [11.37, 9.537, 13.887], [2.098, 8.543, 8.39], [10.099, 11.424, 6.844], [9.669, 8.185, 11.659]], "Se": [[4.828, 14.196, 13.271], [6.054, 3.321, 13.007], [7.075, 9.428, 2.038], [10.546, 7.293, 13.695], [6.746, 0.553, 10.178], [13.756, 5.369, 13.919], [4.157, 10.231, 13.28], [3.88, 0.878, 3.559], [1.914, 4.337, 4.123], [3.05, 4.038, 0.484], [2.191, 13.218, 1.274], [8.182, 12.321, 7.961], [12.106, 3.017, 4.708], [12.715, 3.647, 8.589], [10.245, 12.016, 4.562], [5.735, 3.986, 5.634], [12.215, 11.662, 7.946], [13.454, 12.343, 3.206], [2.934, 1.28, 10.312], [7.319, 7.958, 11.625], [4.621, 7.504, 4.552], [0.221, 8.672, 6.942], [10.705, 10.313, 11.755], [7.376, 6.603, 7.757], [5.127, 11.953, 9.991], [1.693, 12.172, 12.057], [1.489, 12.036, 8.038], [10.556, 0.771, 1.987], [2.29, 7.705, 14.151], [1.28, 8.869, 10.627], [0.455, 5.086, 11.856], [2.698, 2.988, 6.849], [3.428, 6.682, 8.114], [13.677, 9.707, 14.329], [5.514, 3.794, 8.935], [12.547, 7.715, 10.0], [11.616, 6.575, 6.254], [3.083, 10.175, 2.41], [10.501, 10.52, 1.489], [4.653, 14.343, 7.111], [1.185, 1.518, 13.029], [0.22, 4.964, 8.024], [12.048, 2.477, 12.486], [6.952, 2.469, 1.946], [10.628, 0.792, 7.771], [9.393, 9.18, 7.053], [13.863, 0.188, 9.902], [10.4, 13.487, 11.085], [8.325, 6.1, 3.803], [5.904, 11.023, 5.19], [8.59, 0.926, 13.406], [13.525, 8.863, 3.731], [10.155, 4.238, 0.723], [8.043, 10.081, 8.808], [9.013, 3.523, 10.688], [7.597, 11.602, 12.809], [4.031, 6.037, 11.214], [13.843, 2.041, 1.736], [12.71, 13.248, 13.655], [0.708, 6.021, 3.019], [8.01, 0.466, 5.312], [3.221, 10.476, 7.49], [10.321, 6.855, 9.843], [6.0, 6.598, 0.306], [9.232, 3.516, 6.789], [7.272, 12.773, 1.704], [0.739, 0.174, 5.419]], "Sn": [[0.176, 2.4, 4.178], [5.709, 5.456, 3.075], [8.106, 5.409, 13.216], [7.745, 12.514, 4.205], [6.117, 1.79, 4.306], [9.238, 1.054, 9.905], [2.837, 13.088, 9.951], [5.426, 8.31, 7.093], [6.507, 9.399, 13.793], [14.148, 13.923, 1.3], [9.47, 3.36, 3.205], [1.197, 10.563, 4.421]]}}, "structure_relaxed_by_dft": {"cubic_cell_side_angstrom": 14.477, "positions_angstrom": {"Ge": [[2.449, 7.175, 12.015], [11.578, 4.33, 6.344], [6.797, 2.81, 10.534], [13.57, 0.479, 12.37], [13.357, 6.653, 8.17], [4.729, 9.794, 3.979], [5.123, 5.438, 13.384], [12.703, 10.298, 2.425], [5.373, 12.193, 12.396], [10.536, 1.906, 14.32], [11.89, 13.759, 9.15], [2.433, 13.944, 13.617], [7.841, 5.224, 5.845], [4.001, 1.872, 8.45], [2.903, 0.992, 5.669], [8.246, 0.41, 1.304], [1.851, 5.805, 0.643], [11.589, 9.54, 14.15], [1.977, 8.611, 8.657], [9.738, 11.576, 7.176], [10.065, 8.336, 11.722]], "Se": [[4.743, 14.334, 13.352], [6.418, 3.411, 12.861], [6.539, 9.414, 2.523], [10.802, 7.316, 13.746], [6.537, 0.494, 10.336], [14.436, 5.19, 13.818], [4.743, 10.391, 13.73], [3.858, 0.939, 3.5], [2.1, 3.933, 3.51], [3.668, 4.261, 0.409], [2.091, 13.175, 1.34], [8.033, 12.913, 8.09], [12.423, 4.091, 4.099], [12.983, 3.217, 7.897], [9.799, 11.666, 4.786], [5.735, 4.183, 5.29], [12.02, 11.687, 7.975], [13.286, 12.445, 3.358], [2.789, 1.296, 10.372], [7.715, 8.561, 11.28], [4.591, 7.734, 5.196], [14.341, 8.715, 7.553], [11.113, 10.445, 12.009], [7.419, 6.338, 7.85], [4.884, 11.921, 10.071], [1.632, 12.22, 12.274], [1.257, 12.134, 8.268], [10.543, 0.755, 2.007], [2.639, 7.878, 14.281], [1.582, 9.089, 10.949], [1.182, 5.131, 11.827], [2.763, 3.059, 6.776], [3.313, 6.755, 8.345], [13.832, 9.687, 0.406], [5.479, 3.695, 8.8], [12.703, 6.341, 10.447], [11.458, 6.651, 6.719], [2.615, 10.003, 2.96], [10.473, 10.415, 1.573], [4.438, 14.384, 7.138], [1.126, 1.434, 13.198], [0.254, 4.832, 7.587], [12.174, 2.392, 12.668], [6.987, 2.452, 1.764], [10.936, 0.851, 7.638], [8.812, 9.476, 7.774], [13.967, 0.097, 10.001], [10.459, 13.693, 11.011], [8.671, 6.297, 3.893], [5.373, 11.626, 5.422], [8.684, 0.71, 13.463], [13.242, 8.949, 4.212], [10.208, 4.182, 0.485], [8.087, 10.566, 9.894], [9.1, 3.169, 10.248], [7.709, 12.176, 12.415], [4.532, 6.332, 11.252], [13.639, 1.783, 1.625], [12.709, 13.21, 13.727], [1.216, 6.031, 2.932], [7.948, 0.525, 5.156], [2.888, 10.573, 7.559], [10.463, 6.873, 9.95], [6.912, 6.646, 14.403], [9.354, 3.432, 6.427], [7.116, 12.851, 1.749], [0.609, 0.332, 5.305]], "Sn": [[14.474, 2.451, 3.93], [6.077, 6.719, 2.876], [8.646, 5.119, 12.851], [7.464, 12.608, 4.302], [6.112, 1.947, 4.131], [8.983, 0.597, 9.427], [2.692, 13.177, 10.144], [5.591, 8.344, 7.638], [7.349, 9.892, 13.944], [14.121, 13.768, 1.333], [9.531, 3.472, 3.119], [0.797, 10.676, 4.878]]}}, "run_times": ["melt and quench on a learned NEP in LAMMPS, and an anneal on PET-MAD-S 1.6, 6 runs (100 atoms): 901 to 938 s each on 4 vCPUs (AMD EPYC).", "r²SCAN+rVV10 relaxation in VASP, 6 runs (100 atoms): 411 to 2,035 s each on 16 vCPUs (AMD EPYC).", "r²SCAN response to a field in VASP, 4 runs (100 atoms): 1,287 to 2,552 s each on 16 vCPUs (AMD EPYC).", "r²SCAN+rVV10 force constants in VASP, 4 runs (100 atoms): 500 to 876 s each on 16 vCPUs (AMD EPYC).", "r²SCAN+rVV10 elastic constants in VASP, 6 runs (100 atoms): 690 to 1,706 s each on 16 vCPUs (AMD EPYC, Intel Xeon).", "HSE06 levels in VASP, 4 runs (100 atoms): 242 to 1,123 s each on 16 vCPUs (AMD EPYC).", "r²SCAN optical spectrum in VASP, 4 runs (100 atoms): 397 to 886 s each on 16 vCPUs (AMD EPYC, Intel Xeon)."]}